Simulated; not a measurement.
{"formula": "C4H9NO4S", "space_group": "Pc", "property": "orbital make-up of the electronic states", "method": {"name": "r²SCAN+rVV10, with Löwdin's projections of the states", "program": "our DFT code", "known_error": "In our tests on 61 crystals, our DFT code and VASP agreed within 0.05 eV on a centre and 1 point on a share nine times in ten, but another choice of orbitals often changes a share by 10 to 60% of itself, and typically moves a centre by 0.1 eV, or by 0.3 for an early metal's d and 0.7 for a metal's p."}, "notes": ["Our DFT code projects the states on free atoms' orbitals, made orthogonal by Löwdin's method, and our own script averages over energy, so counts and shares are approximate.", "A shell's centre is the mean energy of the middle 80% of its filled states, over all its element's atoms, and its marks are the means around their 10% and 90% points. Its count includes its share of the bonds, so a formally empty shell has one too.", "What a shell has below the lowest energy that is counted, as in the 2s bands of N, O and F, is left out, so its count can be short.", "Energies are from the valence-band top, and states are counted down to −12 eV. A shell may have gaps between its marks, so its centre is a mean and needn't be a level. Weight in a distant band can pull a mark far out, and the centre too.", "The shares of the highest filled and the lowest empty state are means over any states that are degenerate with them. Those within 0.3 eV can differ, since a flatter band nearby can outweigh that state.", "The rest of the states lies in shells that aren't named, such as most elements' outer s, or in no orbital, as between the atoms.", "The remaining notes are on the crystal's structure and ground state.", "In a crystal of molecules, the gap in r²SCAN+rVV10 was typically 35 to 45% narrower than by G₀W₀ in our tests."], "values": {"filled_shells": {"C 2p": {"electrons_per_atom": 2.4, "centre_eV": -5.78, "lower_mark_eV": -9.0, "upper_mark_eV": -2.8}, "H 1s": {"electrons_per_atom": 0.5, "centre_eV": -6.68, "lower_mark_eV": -9.1, "upper_mark_eV": -3.2}, "O 2p": {"electrons_per_atom": 4.7, "centre_eV": -3.69, "lower_mark_eV": -7.9, "upper_mark_eV": -1.1}, "N 2p": {"electrons_per_atom": 4.2, "centre_eV": -7.47, "lower_mark_eV": -8.2, "upper_mark_eV": -5.4}, "S 3p": {"electrons_per_atom": 4.0, "centre_eV": -2.24, "lower_mark_eV": -6.2, "upper_mark_eV": -0.2}}, "shares_within_0.3_eV_of_the_valence_band_top_percent": {"S 3p": 75, "O 2p": 10, "C 2p": 6, "H 1s": 5, "N 2p": 2, "the rest": 3}, "shares_within_0.3_eV_of_the_conduction_band_bottom_percent": {"C 2p": 42, "O 2p": 27, "H 1s": 17, "S 3p": 2, "the rest": 12}, "shares_of_the_highest_filled_state_percent": {"S 3p": 72, "O 2p": 13, "C 2p": 7, "H 1s": 4, "N 2p": 2, "the rest": 3}, "shares_of_the_lowest_empty_state_percent": {"C 2p": 40, "O 2p": 28, "H 1s": 19, "S 3p": 2, "the rest": 11}}, "structure": {"cell": {"a": 6.781, "b": 4.778, "c": 12.152, "beta": 117.74}, "sites": [["C", "2a", 0, 0.0154, 0], ["C", "2a", 0.1924, 0.1767, 0.5185], ["C", "2a", 0.6147, 0.1656, 0.2205], ["C", "2a", 0.8113, 0.0177, 0.7419], ["H", "2a", 0.0575, 0.1479, 0.0826], ["H", "2a", 0.2977, 0.3577, 0.7655], ["H", "2a", 0.3454, 0.1835, 0.8967], ["H", "2a", 0.3687, 0.4611, 0.3983], ["H", "2a", 0.4361, 0.4712, 0.1199], ["H", "2a", 0.5527, 0.3327, 0.8787], ["H", "2a", 0.7605, 0.1486, 0.6592], ["H", "2a", 0.8617, 0.1121, 0.494], ["H", "2a", 0.9502, 0.1128, 0.2507], ["O", "2a", 0.2317, 0.37, 0.5978], ["O", "2a", 0.2991, 0.1406, 0.4591], ["O", "2a", 0.5019, 0.1363, 0.2737], ["O", "2a", 0.579, 0.3591, 0.136], ["N", "2a", 0.3898, 0.3545, 0.8608], ["S", "2a", 0.9029, 0.2555, 0.871]], "relaxed_in": "r²SCAN+rVV10", "starting_structure": "a measured one from the Crystallography Open Database"}, "ground_state": {"method": "r²SCAN+rVV10", "program": "our DFT code", "energy_above_hull_meV_per_atom": 98, "magnetic_order": "none"}, "notes_on_the_results": {"notes": ["The remaining notes are on the crystal's structure and ground state.", "Its volume ends 5% smaller than in the measured structure from which it began. The calculation leaves out thermal and zero-point expansion."]}, "run_times": {"this_property": ["Our DFT code, r²SCAN+rVV10 single point with density of states (38 atoms, 72 k-points, 648-point k-mesh for the density of states): 89 s on 16 vCPUs (AMD EPYC)."]}}